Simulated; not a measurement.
{"formula": "NaMn6(P3O10)(P2O7)2", "space_group": "P2_1/m", "property": "orbital make-up of the electronic states", "method": {"name": "r²SCAN+U (U = 1.7 eV on Mn), with Löwdin's projections of the states", "program": "our DFT code", "known_error": "In our tests on eleven compounds of Cr to Ni, VASP's U, which acts on other orbitals than our DFT code's, gave the d states 1 to 9 points more of the valence edge, in one made the lowest empty state another band's, and moved the d states' centre up by up to 0.4 eV and the anion's p down by up to 0.6 in the five where those were compared, while another choice of orbitals often changes a share by 10 to 60% of itself."}, "notes": ["Our DFT code projects the states on free atoms' orbitals, made orthogonal by Löwdin's method, and our own script averages over energy, so counts and shares are approximate.", "A shell's centre is the mean energy of the middle 80% of its filled states, over all its element's atoms, and its marks are the means around their 10% and 90% points. Its count includes its share of the bonds, so a formally empty shell has one too.", "Energies are from the valence-band top, and states are counted down to −12 eV. A shell may have gaps between its marks, so its centre is a mean and needn't be a level. Weight in a distant band can pull a mark far out, and the centre too.", "The U lowers the filled states of the shell that it acts on and raises the empty ones, so these figures depend on its size.", "The shares of the highest filled and the lowest empty state are means over any states that are degenerate with them. Those within 0.3 eV can differ, since a flatter band nearby can outweigh that state.", "The remaining notes are on the crystal's structure and ground state.", "In our tests on oxides of divalent Mn or Ni, the gap in r²SCAN with a U was mostly too narrow, by up to 1.8 eV.", "r²SCAN+U can choose the wrong magnetic order, or give one to a crystal that really has none."], "caution": "Some of these results are doubtful; see the notes after them.", "values": {"filled_shells": {"Mn 3d": {"electrons_per_atom": 5.2, "centre_eV": -2.19, "lower_mark_eV": -5.0, "upper_mark_eV": -0.5}, "P 3p": {"electrons_per_atom": 1.1, "centre_eV": -6.7, "lower_mark_eV": -10.2, "upper_mark_eV": -3.5}, "O 2p": {"electrons_per_atom": 5.1, "centre_eV": -4.4, "lower_mark_eV": -7.8, "upper_mark_eV": -1.8}}, "shares_within_0.3_eV_of_the_valence_band_top_percent": {"Mn 3d": 55, "O 2p": 41, "P 3p": 1, "the rest": 4}, "shares_within_0.3_eV_of_the_conduction_band_bottom_percent": {"O 2p": 3, "Mn 3d": 3, "P 3p": 1, "the rest": 94}, "shares_of_the_highest_filled_state_percent": {"Mn 3d": 51, "O 2p": 45, "P 3p": 1, "the rest": 3}, "shares_of_the_lowest_empty_state_percent": {"Mn 3d": 2, "O 2p": 1, "the rest": 97}}, "structure": {"cell": {"a": 5.37, "b": 26.681, "c": 6.585, "beta": 107.34}, "sites": [["Na", "2e", 0.2301, 0.25, 0.4326], ["Mn", "4f", 0.1236, 0.6833, 0.2795], ["Mn", "4f", 0.1836, 0.5441, 0.6853], ["Mn", "4f", 0.2116, 0.0982, 0.0863], ["P", "2e", 0.4599, 0.25, 0.9132], ["P", "4f", 0.2463, 0.6679, 0.8064], ["P", "4f", 0.2884, 0.5245, 0.2048], ["P", "4f", 0.316, 0.1103, 0.6146], ["O", "2e", 0.1748, 0.25, 0.7871], ["O", "2e", 0.6464, 0.25, 0.781], ["O", "4f", 0.0673, 0.6651, 0.9473], ["O", "4f", 0.1187, 0.6943, 0.5989], ["O", "4f", 0.1265, 0.548, 0.9969], ["O", "4f", 0.1378, 0.5211, 0.367], ["O", "4f", 0.1422, 0.0956, 0.3943], ["O", "4f", 0.1545, 0.1224, 0.7651], ["O", "4f", 0.386, 0.6193, 0.7901], ["O", "4f", 0.4125, 0.0253, 0.1749], ["O", "4f", 0.4616, 0.0592, 0.7054], ["O", "4f", 0.4937, 0.6511, 0.3901], ["O", "4f", 0.4946, 0.7035, 0.9335]], "relaxed_in": "r²SCAN+U (U = 1.7 eV on Mn)", "starting_structure": "a measured one from the Crystallography Open Database"}, "ground_state": {"method": "r²SCAN+U", "program": "our DFT code", "energy_above_hull_meV_per_atom": 0, "magnetic_order": "antiferromagnetic", "kind_of_order_is_decided_in_this_method": false}, "notes_on_the_results": {"notes": ["What a shell has below the lowest energy that is counted, as in the 2s bands of N, O and F, is left out, so its count can be short. That limit may run through a band here, so the marks and centres of P 3p may depend on it.", "The rest of the states lies in shells that aren't named, such as most elements' outer s, or in no orbital, as between the atoms. At the conduction-band bottom it is so large that the named shells are a poor description. Most metals' empty p shells aren't projected on, so their neighbours' counts and shares take in part of that weight.", "The remaining notes are on the crystal's structure and ground state.", "The magnetic order is undecided, since the lowest states are too close to rank with confidence.", "The gap depends on the order: in r²SCAN+U and on the same k-points, another state, with a net moment of 5.0 μB per formula unit, has a gap that is 0.16 eV narrower."]}, "run_times": {"this_property": ["Our DFT code, r²SCAN+U single point with density of states (76 atoms, 60 k-points, 297-point k-mesh for the density of states, spin-polarised): 67 min on 16 vCPUs (Intel Xeon)."]}}